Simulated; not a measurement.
{"formula": "Pu3TeCl7", "space_group": "P3m1", "property": "orbital make-up of the electronic states", "method": {"name": "r²SCAN+rVV10, with Löwdin's projections of the states", "program": "our DFT code", "known_error": "In our tests on 61 crystals, our DFT code and VASP agreed within 0.05 eV on a centre and 1 point on a share nine times in ten, but another choice of orbitals often changes a share by 10 to 60% of itself, and typically moves a centre by 0.1 eV, or by 0.3 for an early metal's d and 0.7 for a metal's p."}, "notes": ["Our DFT code projects the states on free atoms' orbitals, made orthogonal by Löwdin's method, and our own script averages over energy, so counts and shares are approximate.", "A shell's centre is the mean energy of the middle 80% of its filled states, over all its element's atoms, and its marks are the means around their 10% and 90% points. Its count includes its share of the bonds, so a formally empty shell has one too.", "Energies are from the valence-band top, and states are counted down to −12 eV, or −17 for Pu 6d, Te 5s, Te 5p and Cl 3p. A shell may have gaps between its marks, so its centre is a mean and needn't be a level. Weight in a distant band can pull a mark far out, and the centre too.", "In reality the 5f states of Pu are much changed by spin–orbit coupling and by correlation, which are left out, so their figures are only a rough guide.", "The shares of the highest filled and the lowest empty state are means over any states that are degenerate with them. Those within 0.3 eV can differ, since a flatter band nearby can outweigh that state.", "The rest of the states lies in shells that aren't named, such as most elements' outer s, or in no orbital, as between the atoms. Most metals' empty p shells aren't projected on, so their neighbours' counts and shares take in part of that weight.", "The d shell of Pu is wide enough to take in part of the neighbours' states, so its weight in the filled states can be too high.", "These states are calculated without spin–orbit coupling, which would split Te 5p.", "The remaining notes are on the crystal's structure and ground state.", "A partly filled 5f shell has several states in r²SCAN, and a calculation can end in one that is up to 0.1 eV per atom above the lowest, with another gap and another ranking of the magnetic orders.", "r²SCAN puts the filled 5f levels of plutonium too high and the empty ones too low, so the real gap may be much wider than r²SCAN's, as it was by 1.5 to 2 eV in our tests of three dioxides.", "With spin–orbit coupling a gap in r²SCAN+rVV10 is usually too narrow, so it needn't be nearer the real one than the gap without.", "r²SCAN+rVV10 can choose the wrong magnetic order, or give one to a crystal that really has none."], "caution": "The crystal's structure or ground state is in some doubt; see the notes after the results.", "values": {"filled_shells": {"Pu 6d": {"electrons_per_atom": 1.8, "centre_eV": null, "lower_mark_eV": null, "upper_mark_eV": -1.2}, "Pu 5f": {"electrons_per_atom": 5.3, "centre_eV": -0.59, "lower_mark_eV": -2.0, "upper_mark_eV": 0.0}, "Te 5s": {"electrons_per_atom": 1.6, "centre_eV": -9.73, "lower_mark_eV": -9.8, "upper_mark_eV": -8.1}, "Te 5p": {"electrons_per_atom": 4.3, "centre_eV": -1.14, "lower_mark_eV": -2.2, "upper_mark_eV": -0.6}, "Cl 3p": {"electrons_per_atom": 5.3, "centre_eV": -3.69, "lower_mark_eV": -4.7, "upper_mark_eV": -2.8}}, "shares_within_0.3_eV_of_the_valence_band_top_percent": {"Pu 5f": 91, "Cl 3p": 3, "Te 5p": 3, "Pu 6d": 1, "the rest": 1}, "shares_within_0.3_eV_of_the_conduction_band_bottom_percent": {"Pu 5f": 90, "Cl 3p": 5, "Pu 6d": 2, "Te 5p": 1, "the rest": 1}, "shares_of_the_highest_filled_state_percent": {"Pu 5f": 87, "Te 5p": 6, "Cl 3p": 6, "Pu 6d": 1, "the rest": 1}, "shares_of_the_lowest_empty_state_percent": {"Pu 5f": 93, "Cl 3p": 4, "Pu 6d": 2, "Te 5p": 1, "the rest": 1}, "other_spins_edge_below_the_valence_band_top_eV": 0.94, "other_spins_edge_above_the_conduction_band_bottom_eV": 1.64, "top_and_bottom_have_opposite_spins": false}, "structure": {"cell": {"a": 8.429, "c": 6.17}, "sites": [["Pu", "3d", 0.1654, 0.8346, 0], ["Te", "1a", 0, 0, 0.3005], ["Cl", "1b", "1/3", "2/3", 0.757], ["Cl", "3d", 0.4829, 0.5171, 0.2297], ["Cl", "3d", 0.8397, 0.1603, 0.7846]], "relaxed_in": "r²SCAN+rVV10", "starting_structure": "a calculated one from the Alexandria database"}, "ground_state": {"method": "r²SCAN+rVV10", "program": "our DFT code", "energy_above_hull_meV_per_atom": 133, "magnetic_order": "ferromagnetic", "kind_of_order_is_decided_in_this_method": false}, "notes_on_the_results": {"notes": ["Part of Pu 6d lies far down, among the s bands, which pull its lower mark down to −15.7 eV, and can pull its centre too, which comes out at −5.51 eV, so neither is given as a value.", "The remaining notes are on the crystal's structure and ground state.", "The ground state's moments on plutonium are the spins alone, without the orbital moments that spin–orbit coupling brings. The real moments on plutonium, and their order, may be quite different, or they may vanish.", "The magnetic order is undecided, since the lowest states are too close to rank with confidence."]}, "run_times": {"this_property": ["Our DFT code, r²SCAN+rVV10 single point with density of states (11 atoms, 80 k-points, 576-point k-mesh for the density of states, spin-polarised): 63 s on 16 vCPUs (AMD EPYC)."]}}